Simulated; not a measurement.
{"formula": "Ca2YMg", "space_group": "P4mm", "property": "plasma frequency and Fermi velocity", "method": {"name": "r²SCAN", "program": "The DFT code and BoltzTraP2 26.3.1", "known_error": "In our tests on 28 metals, its plasma frequencies missed the measured ones by 13% in the median and were mostly too high, most of all in the magnets Fe and FeSn, at 1.7 and 2.6 times the measured."}, "notes": ["BoltzTraP2 interpolated the bands from 1224 irreducible k-points. The sums over the Fermi surface are at 300 K, without spin–orbit coupling, averaged over magnetic domains. The plasma frequency is Drude's, unscreened. All electrons are taken to have one mean free path λ, which isn't calculated. Correlations that make electrons heavier are left out.", "These are the figures of the magnetic order that is given, and can change much with that order.", "The remaining notes are on the crystal's structure and ground state.", "r²SCAN can give a metal moments that are too large, or that the real one lacks, and can choose the wrong order."], "caution": "The crystal's structure or ground state is in some doubt; see the notes after the results.", "structure": {"cell": {"a": 3.837, "c": 9.491}, "sites": [["Ca", "1a", 0, 0, 0], ["Ca", "1b", 0.5, 0.5, 0.3095], ["Y", "1a", 0, 0, 0.5848], ["Mg", "1b", 0.5, 0.5, 0.7812]], "relaxed_in": "r²SCAN", "starting_structure": "a calculated one from the Alexandria database"}, "values": {"plasma_frequency_eV": 1.86, "rms_fermi_velocity_1e5_m_per_s": 2.33, "resistivity_times_mean_free_path_1e-16_ohm_m2": 36.4, "lowest_plasma_frequency_eV": 1.81, "highest_plasma_frequency_eV": 1.88, "resistivity_times_mean_free_path_along_best_axis_1e-16_ohm_m2": 33.9, "resistivity_times_mean_free_path_along_worst_axis_1e-16_ohm_m2": 37.7}, "ground_state": {"method": "r²SCAN", "program": "dft", "energy_above_hull_meV_per_atom": 54, "magnetic_order": "antiferromagnetic"}, "notes_on_the_results": {"notes": ["The plasma frequency is 1.88 eV in the ab plane and 1.81 along c, with a root mean square of 1.86. On their own k-mesh, these sums have 0.85 states per eV and atom at the Fermi level.", "The resistivity times λ is 37.7 × 10⁻¹⁶ Ω m² in the ab plane and 33.9 along c, with a harmonic mean of 36.4.", "The remaining notes are on the crystal's structure and ground state.", "In its magnetic order, a distortion shifts atoms by up to 0.02 Å, which is averaged out in the structure that is given."]}, "run_times": {"this_property": ["r²SCAN single point with band energies, 10 runs (16 atoms, 512 k-points, spin-polarised): from 2.2 min (bands at 40 k-points) to 4.5 min (bands at 612 k-points) on 16 vCPUs (AMD EPYC), summing to 35 min.", "BoltzTraP2, band interpolation and Boltzmann transport, 5 runs (16 atoms, 24 bands): from 2 s (40 irreducible k-points) to 11 s (1,224 irreducible k-points) on 4 vCPUs, summing to 24 s.", "Together these used 9.4 vCPU-hours."]}}